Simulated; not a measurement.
{"material": "amorphous SiO₂/largely crystalline HfO₂ with an oxide layer of 50% Nb and 50% Sc, at 10.9×10¹⁴ cations/cm²", "family": "thinner and thicker dipole layers between amorphous silica and largely crystalline hafnia", "design": {"dopant": "Nb", "codopant": "Sc", "share": 50, "cations": 12}, "added_cations_1e14_per_cm2": {"Nb": 5.44, "Sc": 5.44}, "method": "Learned potentials made this structure. NEP89 quenched the two films, and PET-MAD relaxed them, and then, with every mass set to 25 u, melted the middle of the stack at 5000 K, held it at 3200 K for 4.5 ps, cooled it to 1400 K in 9 ps and then to 100 K, and relaxed it. r²SCAN at 500 eV (PAW, Γ point, dipole correction) then relaxed it for up to 12 steps, towards 0.12 eV/Å. Atoms tagged 0 stayed where the potentials put them, and those tagged 2 moved as one body. The undoped stacks' and crystalline oxides' values were calculated beforehand in the DFT code, with the same PAW files. A threshold shift is the vacuum step of a blank, which is the same stack with a layer of HfO₂, less this stack's. The blank's layer has as many cations as this one. What HSE06 adds to the blank is taken from a blank with eight. No cell was tested for whether bonds still join the silica to the hafnia.", "check_against_measurements": "At this dose the method failed its check. With La, Al and Y, mean shifts from the blank were 0.37 V off, where predicting no shift gives 0.29, though the three came out in the measured order. From the stack with no layer, which wasn't the check's zero, they were 0.20 V off. The measured values were interpolated or scaled from other doses, and the other elements and quantities are unchecked at this one. No measured shift was compared for Nb. Measured with Sc alone, in other stacks: −0.05 V for a whole film of its oxide, with fixed charge taken out (Adachi et al., ECS Transactions 11(4), 157, 2007).", "limits": "There is no silicon channel, gate metal or fixed charge, and the layer was put at the interface by hand. The potentials have no explicit long-range electrostatics. PET-MAD's energies favour large dipoles more than r²SCAN's do, so it probably exaggerates differences between layers. The slab's free faces can set its gap. The melt's height is fixed by an assumed volume for each oxide, which the added thickness mostly repeats.", "note": "This is one small glass. Its step scatters from glass to glass by 0.6 to 1.2 V, depending on the layer, so only the mean of many is a prediction. A state's shares are as the DFT code divides it among the atoms, and another division would give other shares.", "zero_of_the_shifts": "The blank only adds HfO₂ to HfO₂, which should shift nothing, yet its vacuum step lies 0.41 ± 0.05 V from that of the stack with no layer, for an unknown cause. So the zero of these shifts is unsure by about that much, and those from the blank were mostly more negative than the measured ones. This layer's mean shift is negative from the blank and positive from the stack with no layer, so the calculation doesn't show which way it moves a threshold.", "threshold_shift_of_all_cells_V": {"mean": -0.199, "standard_error": 0.065, "cells": 128, "mean_from_the_stack_with_no_layer": 0.211}, "r2SCAN": {"vacuum_step_hafnia_less_silica_eV": -1.076, "slab_gap_eV": 3.398, "highest_filled_state_shares": {"O": 0.93, "Si": 0.0, "Hf": 0.06, "Nb": 0.0, "Sc": 0.0}, "lowest_empty_state_shares": {"O": 0.35, "Si": 0.0, "Hf": 0.01, "Nb": 0.58, "Sc": 0.05}, "threshold_shift_V": -0.916, "largest_force_left_eV_per_angstrom": 0.112, "dopants": {"Nb": {"effective_coordination_number": 4.63, "oxygen_bond_angstrom": 1.924, "share_of_its_oxygens_on_Si": 0.13, "share_of_its_oxygens_on_Hf": 0.35}, "Sc": {"effective_coordination_number": 5.44, "oxygen_bond_angstrom": 2.117, "share_of_its_oxygens_on_Si": 0.38, "share_of_its_oxygens_on_Hf": 0.31}}, "Si_O_Si_bridges": 43, "oxygens_on_one_Si": 10, "O_O_bonds": 0}, "structure_from_the_learned_potentials": {"cell_angstrom": [10.5, 10.5, 31.0], "elements": "O O Si O Si Si Si O O O O Si O O O O O O O Si O Si O Si O Si Si O O Si O Si O O O O O Si O O Si O Si Si O O Si O O O O Si Si O O O Si O Si O O O O O O O O Si O Si Si O Hf O O Hf O Hf O O Hf O Hf O O O O O Hf Hf O O Hf O O O O Hf O O Hf O O O O O O O Hf Hf O O O O Hf O Hf O Hf Hf O O Hf Hf Hf O O Hf O O Hf O Hf O O O O Hf O Hf O O O O O Nb O O O O O Nb O O Nb O O O O Sc Sc O O O Nb O O O O O Sc O Nb Nb O Sc Sc Sc O O", "tags": "011100011011011010010101011011011011110001000101111110110001100010011101221111111222212112211211212112111122122121222221122211212222211122112121111111111111111111111111111111111111", "positions_angstrom": [[1.367, 3.552, 9.136], [8.386, 2.89, 12.8], [6.811, 4.992, 9.624], [2.933, 3.351, 13.336], [2.68, 0.043, 7.341], [1.785, 3.06, 7.639], [7.221, 2.867, 6.024], [4.517, 9.844, 13.089], [8.719, 8.726, 10.852], [1.906, 1.447, 7.572], [6.199, 9.998, 11.296], [4.118, 8.308, 12.439], [5.672, 4.278, 8.728], [0.334, 9.62, 12.112], [9.58, 9.519, 16.948], [3.459, 10.0, 8.687], [4.886, 1.824, 12.253], [0.466, 3.497, 6.714], [2.461, 7.602, 8.666], [1.483, 2.468, 13.169], [6.526, 1.433, 5.623], [5.191, 0.626, 16.882], [8.234, 2.994, 7.377], [7.686, 9.953, 10.618], [9.153, 5.465, 6.647], [5.918, 5.871, 12.185], [8.347, 1.281, 12.812], [6.089, 9.77, 6.857], [8.411, 0.774, 11.248], [5.636, 0.412, 12.517], [8.081, 5.749, 8.965], [10.359, 8.729, 10.856], [3.461, 3.368, 10.741], [5.876, 3.805, 6.237], [2.005, 1.233, 14.035], [0.32, 7.202, 11.051], [6.06, 6.078, 10.585], [1.857, 3.642, 10.662], [10.291, 7.312, 7.96], [7.688, 7.738, 7.435], [4.943, 3.433, 7.548], [4.528, 0.146, 18.316], [8.811, 6.591, 7.767], [9.366, 3.856, 6.494], [3.839, 0.305, 6.193], [3.786, 8.4, 10.853], [5.399, 0.698, 6.589], [1.634, 5.059, 11.418], [9.646, 4.987, 11.798], [0.325, 3.237, 13.954], [0.501, 6.41, 13.621], [0.423, 5.95, 12.07], [8.242, 4.29, 12.037], [5.242, 8.067, 8.647], [7.367, 5.454, 12.853], [5.107, 3.514, 15.159], [3.756, 8.474, 9.218], [8.5, 3.417, 5.105], [6.584, 8.789, 8.024], [5.019, 4.57, 12.486], [1.178, 2.444, 11.575], [1.533, 9.385, 7.044], [3.312, 3.668, 7.337], [7.314, 9.8, 9.073], [6.921, 0.761, 13.424], [0.505, 9.265, 9.437], [5.182, 1.82, 7.78], [10.22, 9.637, 13.645], [7.457, 3.921, 10.664], [4.146, 3.269, 12.208], [1.046, 8.33, 8.223], [9.554, 0.672, 13.718], [8.395, 9.568, 24.361], [4.897, 0.504, 25.888], [6.615, 6.277, 19.975], [1.28, 0.052, 20.265], [10.074, 1.321, 19.945], [0.518, 2.77, 18.503], [10.051, 9.314, 20.164], [4.986, 6.749, 21.939], [10.058, 2.701, 21.745], [10.142, 5.436, 24.079], [1.39, 4.317, 24.365], [3.145, 0.18, 24.076], [3.143, 5.428, 24.07], [5.82, 3.536, 19.958], [10.145, 0.185, 24.068], [1.331, 1.522, 21.804], [1.321, 5.35, 20.521], [6.644, 6.904, 25.461], [1.392, 0.502, 25.889], [3.543, 3.452, 17.409], [5.065, 10.158, 20.451], [1.39, 2.944, 25.839], [9.39, 4.977, 15.57], [6.474, 1.074, 20.715], [4.889, 2.946, 25.843], [4.827, 5.282, 20.487], [3.142, 2.902, 23.883], [4.734, 9.357, 22.25], [6.74, 2.851, 21.708], [8.392, 5.756, 25.895], [1.447, 9.328, 22.079], [1.367, 4.091, 22.236], [3.08, 6.39, 20.35], [3.144, 8.687, 16.01], [10.143, 8.159, 23.882], [6.643, 8.157, 23.878], [6.882, 7.604, 21.821], [10.144, 6.906, 25.467], [4.894, 5.754, 25.884], [3.133, 3.889, 20.23], [10.145, 2.909, 23.881], [8.339, 3.979, 22.179], [3.145, 6.901, 25.458], [3.144, 8.153, 23.874], [10.145, 1.652, 25.463], [6.645, 0.185, 24.071], [6.645, 1.65, 25.466], [2.958, 2.714, 21.873], [8.462, 9.282, 22.247], [8.395, 0.502, 25.889], [1.394, 9.567, 24.36], [3.144, 1.651, 25.467], [10.147, 7.926, 21.722], [4.897, 3.92, 22.255], [8.393, 8.198, 25.834], [3.104, 7.891, 21.779], [4.893, 8.196, 25.832], [8.396, 2.944, 25.837], [4.893, 4.313, 24.364], [6.645, 5.432, 24.073], [8.394, 4.319, 24.366], [1.127, 2.852, 16.418], [7.9, 2.678, 15.318], [1.301, 6.761, 22.053], [1.396, 8.196, 25.833], [4.895, 9.567, 24.36], [3.96, 1.351, 20.863], [8.322, 0.036, 20.556], [1.396, 5.755, 25.89], [7.68, 10.451, 18.601], [6.639, 2.906, 23.886], [6.362, 10.269, 16.202], [3.228, 9.163, 20.118], [7.799, 9.319, 17.165], [0.078, 7.229, 16.399], [5.315, 7.25, 12.756], [9.051, 8.567, 13.908], [8.46, 1.514, 21.954], [5.564, 8.141, 17.969], [9.806, 3.257, 15.638], [2.052, 1.552, 19.025], [3.973, 0.952, 15.841], [6.499, 3.408, 16.269], [0.945, 9.317, 14.647], [9.347, 2.768, 17.439], [7.504, 7.505, 16.214], [2.735, 5.469, 15.71], [1.799, 7.286, 15.036], [4.178, 2.41, 19.027], [1.338, 9.448, 18.363], [10.383, 3.877, 20.149], [5.826, 2.053, 17.458], [2.946, 5.369, 17.537], [8.609, 6.719, 21.827], [1.394, 4.698, 18.431], [8.405, 7.741, 18.456], [2.126, 7.116, 17.872], [6.855, 5.029, 17.116], [2.875, 9.998, 14.573], [6.728, 9.005, 20.439], [6.701, 6.723, 18.106], [0.093, 8.038, 18.133], [0.168, 6.9, 19.72], [3.06, 2.83, 15.543], [9.048, 6.951, 15.025], [3.319, 8.747, 17.957], [4.641, 5.738, 18.348], [2.877, 8.05, 13.403]]}, "structure_after_r2SCAN": {"cell_angstrom": [10.5, 10.5, 31.0], "elements": "O O Si O Si Si Si O O O O Si O O O O O O O Si O Si O Si O Si Si O O Si O Si O O O O O Si O O Si O Si Si O O Si O O O O Si Si O O O Si O Si O O O O O O O O Si O Si Si O Hf O O Hf O Hf O O Hf O Hf O O O O O Hf Hf O O Hf O O O O Hf O O Hf O O O O O O O Hf Hf O O O O Hf O Hf O Hf Hf O O Hf Hf Hf O O Hf O O Hf O Hf O O O O Hf O Hf O O O O O Nb O O O O O Nb O O Nb O O O O Sc Sc O O O Nb O O O O O Sc O Nb Nb O Sc Sc Sc O O", "tags": "011100011011011010010101011011011011110001000101111110110001100010011101221111111222212112211211212112111122122121222221122211212222211122112121111111111111111111111111111111111111", "positions_angstrom": [[1.367, 3.552, 9.136], [8.408, 2.769, 12.766], [6.836, 4.95, 9.622], [2.968, 3.154, 13.276], [2.68, 0.043, 7.341], [1.785, 3.06, 7.639], [7.221, 2.867, 6.024], [4.515, 9.698, 13.081], [8.724, 8.607, 10.788], [1.906, 1.447, 7.572], [6.218, 9.83, 11.311], [4.118, 8.177, 12.424], [5.672, 4.278, 8.728], [0.301, 9.5, 12.119], [9.516, 9.212, 16.822], [3.459, 10.0, 8.687], [4.909, 1.671, 12.152], [0.466, 3.497, 6.714], [2.461, 7.602, 8.666], [1.52, 2.282, 13.083], [6.526, 1.433, 5.623], [5.153, 0.299, 16.799], [8.234, 2.994, 7.377], [7.696, 9.847, 10.621], [9.153, 5.465, 6.647], [5.938, 5.745, 12.199], [8.331, 1.154, 12.838], [6.089, 9.77, 6.857], [8.414, 0.647, 11.277], [5.629, 0.263, 12.501], [8.081, 5.749, 8.965], [10.362, 8.644, 10.833], [3.502, 3.292, 10.698], [5.876, 3.805, 6.237], [2.016, 1.004, 13.891], [0.342, 7.115, 11.003], [6.083, 5.999, 10.61], [1.896, 3.567, 10.648], [10.291, 7.312, 7.96], [7.688, 7.738, 7.435], [4.943, 3.433, 7.548], [4.489, -0.193, 18.225], [8.811, 6.591, 7.767], [9.366, 3.856, 6.494], [3.839, 0.305, 6.193], [3.795, 8.342, 10.843], [5.399, 0.698, 6.589], [1.676, 4.97, 11.424], [9.667, 4.865, 11.703], [0.375, 3.048, 13.877], [0.474, 6.265, 13.567], [0.428, 5.844, 12.011], [8.271, 4.172, 12.002], [5.242, 8.067, 8.647], [7.404, 5.331, 12.842], [5.129, 3.189, 15.072], [3.756, 8.474, 9.218], [8.5, 3.417, 5.105], [6.584, 8.789, 8.024], [5.064, 4.42, 12.483], [1.222, 2.326, 11.489], [1.533, 9.385, 7.044], [3.312, 3.668, 7.337], [7.314, 9.8, 9.073], [6.892, 0.646, 13.419], [0.505, 9.265, 9.437], [5.182, 1.82, 7.78], [10.171, 9.453, 13.647], [7.479, 3.839, 10.622], [4.187, 3.126, 12.165], [1.046, 8.33, 8.223], [9.511, 0.501, 13.751], [8.353, 9.207, 24.269], [4.855, 0.142, 25.796], [6.586, 5.981, 19.88], [1.249, -0.274, 20.183], [10.046, 0.993, 19.832], [0.503, 2.459, 18.408], [10.015, 8.985, 20.084], [4.959, 6.407, 21.867], [10.029, 2.36, 21.642], [10.101, 5.074, 23.987], [1.349, 3.955, 24.273], [3.103, -0.181, 23.984], [3.102, 5.066, 23.978], [5.795, 3.199, 19.871], [10.103, -0.176, 23.976], [1.294, 1.193, 21.707], [1.306, 5.02, 20.424], [6.603, 6.542, 25.369], [1.351, 0.141, 25.797], [3.538, 3.152, 17.32], [5.02, 9.825, 20.369], [1.348, 2.583, 25.747], [9.349, 4.694, 15.428], [6.429, 0.73, 20.645], [4.848, 2.584, 25.751], [4.822, 4.957, 20.407], [3.101, 2.54, 23.791], [4.697, 9.015, 22.155], [6.707, 2.499, 21.625], [8.35, 5.394, 25.803], [1.41, 8.994, 21.99], [1.343, 3.757, 22.142], [3.071, 6.06, 20.25], [3.092, 8.425, 15.952], [10.102, 7.797, 23.79], [6.602, 7.796, 23.786], [6.854, 7.278, 21.718], [10.103, 6.544, 25.375], [4.852, 5.393, 25.792], [3.127, 3.558, 20.135], [10.103, 2.548, 23.789], [8.303, 3.623, 22.081], [3.103, 6.539, 25.366], [3.102, 7.792, 23.782], [10.104, 1.291, 25.371], [6.604, -0.177, 23.979], [6.603, 1.289, 25.374], [2.924, 2.391, 21.781], [8.406, 8.931, 22.145], [8.354, 0.141, 25.797], [1.352, 9.206, 24.268], [3.103, 1.289, 25.375], [10.11, 7.581, 21.633], [4.859, 3.583, 22.164], [8.352, 7.836, 25.742], [3.075, 7.546, 21.689], [4.852, 7.834, 25.74], [8.354, 2.583, 25.745], [4.852, 3.951, 24.272], [6.603, 5.07, 23.981], [8.353, 3.958, 24.274], [1.116, 2.539, 16.333], [7.913, 2.346, 15.249], [1.273, 6.424, 21.955], [1.354, 7.834, 25.741], [4.854, 9.205, 24.268], [3.922, 1.018, 20.78], [8.286, -0.306, 20.454], [1.354, 5.393, 25.798], [7.646, 10.158, 18.503], [6.597, 2.544, 23.794], [6.296, 9.923, 16.103], [3.181, 8.824, 20.029], [7.746, 9.004, 17.084], [0.048, 6.926, 16.322], [5.304, 7.112, 12.763], [9.01, 8.368, 13.858], [8.44, 1.166, 21.845], [5.55, 7.834, 17.855], [9.799, 2.98, 15.536], [2.037, 1.23, 18.944], [3.936, 0.666, 15.772], [6.507, 3.076, 16.194], [0.896, 9.107, 14.64], [9.326, 2.566, 17.356], [7.484, 7.165, 16.15], [2.725, 5.216, 15.631], [1.783, 7.052, 15.0], [4.152, 2.089, 18.947], [1.279, 9.126, 18.276], [10.377, 3.55, 20.06], [5.806, 1.716, 17.366], [2.936, 5.072, 17.452], [8.574, 6.38, 21.746], [1.397, 4.369, 18.35], [8.395, 7.451, 18.384], [2.09, 6.793, 17.792], [6.853, 4.705, 17.04], [2.819, 9.767, 14.526], [6.678, 8.674, 20.328], [6.665, 6.399, 17.996], [0.028, 7.719, 18.057], [0.148, 6.572, 19.631], [3.054, 2.54, 15.478], [9.026, 6.697, 14.928], [3.27, 8.422, 17.899], [4.638, 5.444, 18.244], [2.852, 7.892, 13.342]]}, "run_times": ["melt and quench of 2 cells with the learned potential PET-MAD, 64 runs (180 atoms): 2,268 to 5,567 s each on 4 vCPUs (AMD EPYC, Intel Xeon).", "r²SCAN relaxation, 128 runs (180 atoms): 93 to 1,139 s each on 16 vCPUs (AMD EPYC, Intel Xeon).", "HSE06 single point, 4 runs (180 atoms): 490 to 1,133 s each on 16 vCPUs (AMD EPYC, Intel Xeon)."]}